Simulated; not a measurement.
{"formula": "CuGaSiSe4", "space_group": "I-4", "property": "Pockels effect", "method": {"name": "r²SCAN perturbation theory for χ⁽²⁾, the Raman tensors, the Born charges and the vibrations at Γ, in a clamped cell at 0 K and at low optical frequency", "program": "The DFT code, with our own scripts for combining those by Veithen, Gonze and Ghosez's formula", "known_error": "In our tests on ten bulk crystals with gaps over 1.5 eV in r²SCAN, a main entry was typically 16% from the measured one and 0.6 to 1.3 times it, but three or four times off against films of AlN and GaN, and other entries were rougher."}, "notes": ["r is in Voigt's notation, with x, y and z along a, b and c. Symmetry gives the entries that aren't listed, and all change sign in the inverted crystal.", "Each largest value is over all polarisations of the light and directions of the field. The field's sense, which isn't given, is the one that makes r positive, and its parts' signs follow that.", "A field E changes the refractive index n by −n³rE/2.", "Copper's filled 3d levels lie too high in r²SCAN, which often makes the gap far too narrow, so the electrons' response may be several times too large.", "The remaining notes are on the crystal's structure and ground state.", "r²SCAN puts Cu's and Ag's filled d levels too high, so such a compound's gap is typically 0.6 to 1.1 eV too narrow, and can close."], "values": {"largest_r_pm_per_V": 4.39, "largest_n3r_pm_per_V": 89.6, "largest_n3r_over_the_permittivity_along_the_field_pm_per_V": 9.29, "of_the_largest_r": {"light_polarised": "at θ = 53° from z and φ = 28° from x", "field": "at θ = 58° from z and φ = 30° from x", "electrons_part_pm_per_V": 3.64, "ions_part_pm_per_V": 0.76, "clamped_permittivity_along_the_field": 9.69, "vibrations_that_give_most": [{"frequency_cm-1": 74, "part_pm_per_V": 0.43, "kinetic_energy": "62% on Se and 31% on Cu"}, {"frequency_cm-1": 182, "part_pm_per_V": 0.13, "kinetic_energy": "49% on Se, 35% on Cu and 15% on Ga"}, {"frequency_cm-1": 154, "part_pm_per_V": 0.1, "kinetic_energy": "85% on Se"}]}, "r_pm_per_V": {"r41": -3.28, "r63": -2.99, "r51": -2.08, "r13": -2.04}, "electrons_parts_pm_per_V": {"r41": -2.29, "r63": -2.34, "r51": -2.23, "r13": -2.28}, "ions_parts_pm_per_V": {"r41": -0.99, "r63": -0.65, "r51": 0.15, "r13": 0.24}, "refractive_indices_for_light_polarised": {"across c": 2.722, "along c": 2.75}}, "structure": {"cell": {"a": 5.63, "c": 10.279}, "sites": [["Cu", "2a", 0, 0, 0], ["Ga", "2b", 0, 0, 0.5], ["Si", "2c", 0, 0.5, 0.25], ["Se", "8g", 0.2454, 0.2527, 0.1344]], "relaxed_in": "r²SCAN", "starting_structure": "a calculated one, made by putting other elements into a structure from the Materials Project or the Crystallography Open Database and relaxing it with the learned potential PET-OMat"}, "ground_state": {"method": "r²SCAN", "program": "dft", "energy_above_hull_meV_per_atom": 8, "magnetic_order": "none"}, "notes_on_the_results": {"notes": ["The electrons' response keeps r²SCAN's own gap, which is about 1.9 eV on its k-mesh, though a mesh can miss the band edges. The cell is clamped, as above its acoustic resonances, so the part that a piezoelectric strain adds is left out.", "The product n³r is largest for about the same light and field as r.", "The ratio of n³r to the clamped permittivity along the field is largest for about the same light and field as r."]}, "run_times": {"this_property": ["r²SCAN DFPT Raman tensors and χ⁽²⁾ with their ground state (7 atoms, 4×4×4 k-mesh, 7×7×7 k-mesh for the density and further k-points of its own for the field's response): 80 s on 16 vCPUs (AMD EPYC).", "r²SCAN DFPT Γ-point phonons, permittivity and Born charges with their ground state (7 atoms, 5×5×5 k-mesh, further k-points of its own for the field's response): 33 s on 16 vCPUs (AMD EPYC).", "Together these used 30 vCPU-minutes."]}}